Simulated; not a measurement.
{"formula": "Cs2IrCl6", "space_group": "Fm-3m", "property": "a calculation that gave no result", "of": {"calculation": "a calculation of field gradients", "settings": {"element": "Cl", "spin_orbit": false}}, "method": {"name": "a calculation of field gradients, for the crystal as relaxed in r²SCAN+rVV10", "program": "dft"}, "notes": ["The remaining notes are on the crystal's structure and ground state.", "Without a U, the gap in r²SCAN+rVV10 of a compound with moments on an open d shell can be several times too narrow.", "The magnetic orders were compared without spin–orbit coupling, which is strong on Ir, and can change which is lowest.", "r²SCAN+rVV10 can choose the wrong magnetic order, or give one to a crystal that really has none."], "caution": "The crystal's structure or ground state is in some doubt; see the notes after the results.", "structure": {"cell": {"a": 10.111}, "sites": [["Cs", "8c", 0.25, 0.25, 0.25], ["Ir", "4a", 0, 0, 0], ["Cl", "24e", 0.231, 0, 0]], "relaxed_in": "r²SCAN+rVV10", "starting_structure": "a calculated one from the Materials Project"}, "ground_state": {"method": "r²SCAN+rVV10", "program": "dft", "energy_above_hull_meV_per_atom": 0, "magnetic_order": "ferromagnetic", "kind_of_order_is_decided_in_this_method": false}, "notes_on_the_results": {"notes": ["The electrons settled in another state when they were calculated again.", "The remaining notes are on the crystal's structure and ground state.", "A distortion to a lower symmetry strains the crystal by up to 0.3%, which is averaged out in the structure that is given.", "Spin–orbit coupling takes the ground state's largest spin moment from 0.56 to 0.29 μB."]}, "run_times": {"this_calculation": ["r²SCAN+rVV10 single point with electric field gradients (9 atoms, 196 k-points, spin-polarised): 24 s on 16 vCPUs (AMD EPYC)."]}}